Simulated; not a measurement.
{"formula": "AgMnSeF2", "space_group": "P4/mmm", "property": "magnetocrystalline anisotropy and orbital moments", "method": {"name": "r²SCAN with spin–orbit coupling, by second variation with a local stand-in for r²SCAN's exchange–correlation kernel in the spins' response", "program": "dft", "known_error": "On 20 ferromagnetic metals in our tests, given their measured structures and orders, it had the measured easy direction for 15 and the anisotropy constant within a factor of two for 10, but another order can reverse its sign."}, "notes": ["The finest k-mesh has 4,000 points, with 57 empty bands and a smearing of 0.1 eV.", "The remaining notes are on the crystal's structure and ground state.", "Without a U, r²SCAN can turn an insulating oxide or halide with moments into a metal.", "r²SCAN can give a metal moments that are too large, or that the real one lacks, and can choose the wrong order."], "values": {"anisotropy_constant_MJ_per_m3": null}, "structure": {"cell": {"a": 3.875, "c": 5.474}, "sites": [["Ag", "1a", 0, 0, 0], ["Mn", "1d", 0.5, 0.5, 0.5], ["Se", "1c", 0.5, 0.5, 0], ["F", "2e", 0, 0.5, 0.5]], "relaxed_in": "r²SCAN", "starting_structure": "a calculated one from the Alexandria database"}, "ground_state": {"method": "r²SCAN", "program": "dft", "energy_above_hull_meV_per_atom": 95, "magnetic_order": "ferromagnetic"}, "notes_on_the_results": {"notes": ["None of the figures below is given as a value, since it is an oxide or a halide that comes out as a metal, which is often false and then spoils the anisotropy.", "Spin–orbit coupling is added to the collinear state by second variation. In r²SCAN the spin moments within atomic spheres are Mn 3.69, F 0.05 μB. The net spin moment gives μ₀M = 0.63 T.", "The easy axis comes out as c. Spins at right angles to it, along a, cost 0.0385 meV per magnetic atom more, so K = 0.075 MJ/m³, to within about 0.048 from the k-points and their smearing.", "Orbital moments within atomic spheres, in second variation, with the spins along c and then along a, and positive where parallel to the atom's spin: Mn −0.013 and −0.002 μB."]}, "run_times": {"this_property": ["r²SCAN single point with force-theorem magnetic anisotropy (5 atoms, 500 k-points, spin-polarised): 32 s on 4 vCPUs (AMD EPYC).", "r²SCAN single point with force-theorem magnetic anisotropy (5 atoms, 500 k-points, 4,000-point k-mesh for the non-self-consistent bands, spin-polarised): 32 s on 16 vCPUs (AMD EPYC).", "pymatgen, Ewald sums of magnetic dipoles: 1 s on 4 vCPUs (Intel Xeon).", "Together these used 11 vCPU-minutes."]}}